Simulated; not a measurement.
{"film": "amorphous LaAlO₃", "guest": "Bi", "method": "Plane-wave PAW DFT in our DFT code, at Γ, in fixed periodic cells with one added atom of the guest. Many starts were proposed by a learned potential, and r²SCAN found every structure here, with a cutoff of 330 eV, coarse grids and a held total spin. Energies are single points at those structures, with a free spin and the program's search for lower electronic states, in r²SCAN, r²SCAN+rVV10 and PBEsol at 570 eV, and in HSE06 and DD-PBE0 at 510 eV. (The cutoffs are smooth, and the program's warnings quote their upper ends, 10% higher.) Another method may prefer another site, spin or path than r²SCAN's. DD-PBE0 is PBE0 with 1/ε∞ of exact exchange, here 0.29. A full shell with a wide gap was tested for a magnetic state only in r²SCAN. There is no spin–orbit coupling, and no thermal or zero-point term. A cell's highest filled and lowest empty Kohn–Sham levels are given where they lie at the guest, shifted for its images, which can put them outside the gap.", "cells": "The film is modelled by 6 periodic cells, with no surface, which were chosen from 8 for a low energy and a wide gap. First the learned potential PET-MAD-S 1.6 quenched them from the melt at a median rate of about 60 K/ps, with springs to keep hot anions from pairing. r²SCAN, in an earlier build of our DFT code, then aged each by keeping whichever of over 100 local disturbances lowered it, and r²SCAN+rVV10 relaxed it to zero stress. This record uses 2 of them.", "check_against_measurements": "We found no measured energy of solution or charge level to check these against. Ten ions' bonds in silica, two silicate glasses and As₂Se₃ were a mean of 3.7% from those in X-ray absorption, and mostly too long, which missed our mark of 3%. The measured ions have compensating charges nearby, which these lack, and six are in a glass of another composition.", "known_errors": "Cells scatter by a median 0.14 eV, and in 10 trials another seed's first search moved the stablest energy by a mean of 0.15 eV (each about 6% of a typical one), and at worst by 0.65 eV. In cells four times as large, 9 energies at charge +1 moved by a mean of 0.02 eV (about 1%), 16 at +2 by 0.10 eV (2%), and 10 at higher charges by 0.25 eV (5%), and at worst by 0.53 eV. About a tenth of charged sites have a potential that is centred away from the guest, and can be further off. VASP's r²SCAN, at the same structures, differed from 21 energies of solution by a mean of 0.04 eV (1.5%). A search twice as hard found a site over 0.1 eV lower for 16 of 81 charges, and ended that much higher for 3. Real films have rarer and deeper sites, and other defects, than a few small cells do, and their density may differ.", "film_alone": {"atoms_in_a_cell": {"Al": 21, "La": 21, "O": 63}, "density_g_per_cm3": 4.99, "r²SCAN_permittivity_at_Γ_as_a_median_of_three_cells": {"static": 16.14, "optical": 3.48}, "gap_at_Γ_eV": {"r²SCAN": 4.15, "r²SCAN+rVV10": 4.06, "PBEsol": 3.61, "HSE06": 5.2, "DD-PBE0": 6.3}}, "definitions": "An energy of solution is that of moving one atom from its own crystal (rhombohedral Bi, relaxed in each semilocal method on a dense mesh), or from the vacuum, to the lowest site found in a cell. Any electrons go to or from the middle of that method's gap. A real contact sets another Fermi level, and each eV higher adds the charge × 1 eV, so a negative energy needn't mean that the metal dissolves. A charge is the whole cell's, and needn't be the guest's oxidation state. Its images are corrected by Kumagai and Oba's scheme. Charges from −1 to +5 were tried. A learned potential relaxed over 100 starts in a cell, in its voids and its bonds, and at each charge r²SCAN relaxed the lowest few and some others. In cell 1 r²SCAN also started from low sites found there for Au, Cr and Y. In cell 2 r²SCAN also started from low sites found there for Y, Ca and La. The guest replaces no atom, so a slow reaction with the film could end lower. A charge has values only if r²SCAN leaves no loose electron, hole or spin in the film in at least half of the cells, though the film's own bonds may take up or give a pair of electrons. A level under 0 or over the gap lies in a band. Two of the film's atoms count as bonded up to 0.33 Å over their covalent radii's sum, unless both are Si, Ge, B or P and they share two or more N, O or C neighbours. A bond is listed as broken or made only if their distance also changes by over 0.5 Å, and a metal's contacts with metals, Si or Ge aren't listed.", "stablest_charge_at_mid-gap": {"r²SCAN": "+3", "r²SCAN+rVV10": "+3", "PBEsol": "+3", "HSE06": "+3", "DD-PBE0": "+3"}, "its_mean_energy_of_solution_eV": {"from_its_crystal": {"r²SCAN": 1.74, "r²SCAN+rVV10": 1.34, "PBEsol": 1.28}, "from_the_free_atom": {"r²SCAN": -0.54, "r²SCAN+rVV10": -1.21, "PBEsol": -1.62, "HSE06": -0.83, "DD-PBE0": -1.03}}, "references'_moments_μB": {"the_free_atom": 3.0}, "mean_charge_levels_over_the_valence_edge_eV": {"r²SCAN": {"+5/+3": -0.19, "+3/+1": 2.14, "+1/−1": 2.96}, "r²SCAN+rVV10": {"+5/+3": -0.2, "+3/+1": 2.13, "+1/−1": 2.94}, "PBEsol": {"+5/+3": -0.3, "+3/+1": 1.91, "+1/−1": 2.68}, "HSE06": {"+5/+3": 0.53, "+3/+1": 2.79, "+1/−1": 3.66}, "DD-PBE0": {"+5/+3": 1.13, "+3/+1": 3.39, "+1/−1": 4.27}}, "methods_agree_on": {"the_stablest_charge": true, "the_sign_from_its_crystal": true, "the_sign_from_the_free_atom": true}, "by_charge": {"−1": {"mean_from_its_crystal_eV": {"r²SCAN": 3.64, "r²SCAN+rVV10": 3.36, "PBEsol": 3.23}, "mean_from_the_free_atom_eV": {"r²SCAN": 1.36, "r²SCAN+rVV10": 0.82, "PBEsol": 0.33, "HSE06": 1.68, "DD-PBE0": 1.71}, "r²SCAN_lowest_sites": {"cell 1": {"from_its_crystal_eV": 4.36, "charge_correction_in_that_eV": 0.2, "film's_bonds_changed": {"broken": {"Al–O": 1, "La–O": 10}, "made": {"La–O": 14}}, "neighbours_Å": "O 2.30, O 2.51, Al 2.79, La 3.16, La 3.50", "guest's_Bader_charge_e": -0.42, "cell's_moment_μB": 0, "highest_filled_level": {"over_the_film's_valence_edge_eV": 2.69, "share_on_the_guest": 0.44}}, "cell 2": {"charge_correction_in_that_eV": 0.12, "film's_bonds_changed": {"broken": {"Al–O": 2, "La–O": 9}, "made": {"Al–O": 3, "La–O": 9}}, "neighbours_Å": "O 2.40, O 2.49, La 3.13, La 3.33, La 3.43", "guest's_Bader_charge_e": -0.44, "cell's_moment_μB": 0, "highest_filled_level": {"over_the_film's_valence_edge_eV": 2.12, "share_on_the_guest": 0.54}, "atoms_within_3.6_Å_of_the_guest_xyz": "O -0.80 -2.19 -0.55; O 0.58 2.38 0.48; La -2.83 -0.71 -1.14; Al 1.26 2.17 2.05; La 2.68 -1.82 0.76; La -1.10 -2.53 1.94; La 2.30 0.77 -2.42; Al 0.31 -3.09 -1.60; O 0.09 0.50 -3.49; O 0.29 1.36 3.24"}}}, "0": {"mean_from_its_crystal_eV": {"r²SCAN": 2.93, "r²SCAN+rVV10": 2.61, "PBEsol": 2.7}, "mean_from_the_free_atom_eV": {"r²SCAN": 0.65, "r²SCAN+rVV10": 0.07, "PBEsol": -0.2, "HSE06": 0.88, "DD-PBE0": 0.85}, "r²SCAN_lowest_sites": {"cell 1": {"from_its_crystal_eV": 3.24, "film's_bonds_changed": {"broken": {"Al–O": 1, "La–O": 10}, "made": {"La–O": 14}}, "neighbours_Å": "O 2.29, O 2.47, La 3.25", "guest's_Bader_charge_e": 0.18, "cell's_moment_μB": 1.0, "guest's_Hirshfeld_moment_μB": 0.49, "highest_filled_level": {"over_the_film's_valence_edge_eV": 2.56, "share_on_the_guest": 0.45}, "lowest_empty_level": {"over_the_film's_valence_edge_eV": 3.7, "share_on_the_guest": 0.41}, "atoms_within_3.6_Å_of_the_guest_xyz": "O -0.53 -1.60 -1.54; O 0.45 0.00 2.42; O -0.85 1.31 -2.44; O -0.75 2.61 1.33; Al 1.88 -1.03 2.17; O 2.26 -2.07 0.82; La -1.92 -1.13 2.37; O -3.28 -0.61 -0.38; Al -1.42 -2.97 -0.86; La -1.93 2.81 -0.55; La 1.38 2.53 1.93; O 1.08 3.08 -1.39; Al 0.63 2.15 -2.81"}}}, "+1": {"mean_from_its_crystal_eV": {"r²SCAN": 1.88, "r²SCAN+rVV10": 1.54, "PBEsol": 1.49}, "mean_from_the_free_atom_eV": {"r²SCAN": -0.41, "r²SCAN+rVV10": -1.0, "PBEsol": -1.41, "HSE06": -0.45, "DD-PBE0": -0.54}, "r²SCAN_lowest_sites": {"cell 1": {"from_its_crystal_eV": 1.9, "charge_correction_in_that_eV": -0.02, "film's_bonds_changed": {"broken": {"Al–O": 2, "La–O": 10}, "made": {"Al–O": 1, "La–O": 15}}, "neighbours_Å": "O 2.29, O 2.40, O 2.40", "guest's_Bader_charge_e": 0.75, "cell's_moment_μB": 0, "highest_filled_level": {"over_the_film's_valence_edge_eV": 1.66, "share_on_the_guest": 0.5}}, "cell 2": {"charge_correction_in_that_eV": 0.06, "film's_bonds_changed": {"broken": {"La–O": 10}, "made": {"La–O": 7}}, "neighbours_Å": "O 2.24, O 2.31, O 2.54, O 2.73", "guest's_Bader_charge_e": 0.67, "cell's_moment_μB": 0, "highest_filled_level": {"over_the_film's_valence_edge_eV": 1.58, "share_on_the_guest": 0.48}, "lowest_empty_level": {"over_the_film's_valence_edge_eV": 3.9, "share_on_the_guest": 0.29}}}}, "+2": {"mean_from_its_crystal_eV": {"r²SCAN": 1.93, "r²SCAN+rVV10": 1.56, "PBEsol": 1.59}, "mean_from_the_free_atom_eV": {"r²SCAN": -0.35, "r²SCAN+rVV10": -0.98, "PBEsol": -1.32, "HSE06": -0.46, "DD-PBE0": -0.6}, "r²SCAN_lowest_sites": {"cell 1": {"from_its_crystal_eV": 1.92, "charge_correction_in_that_eV": 0.19, "film's_bonds_changed": {"broken": {"Al–O": 2, "La–O": 9}, "made": {"La–O": 14}}, "neighbours_Å": "O 2.29, O 2.30, O 2.38, O 2.67, O 2.69", "guest's_Bader_charge_e": 1.32, "cell's_moment_μB": 1.0, "guest's_Hirshfeld_moment_μB": 0.49, "highest_filled_level": {"over_the_film's_valence_edge_eV": 1.45, "share_on_the_guest": 0.44}, "lowest_empty_level": {"over_the_film's_valence_edge_eV": 2.6, "share_on_the_guest": 0.43}}, "cell 2": {"charge_correction_in_that_eV": 0.21, "film's_bonds_changed": {"broken": {"Al–O": 3, "La–O": 14}, "made": {"Al–O": 3, "La–O": 8}}, "neighbours_Å": "O 2.20, O 2.20, O 2.59", "guest's_Bader_charge_e": 1.32, "cell's_moment_μB": 1.0, "guest's_Hirshfeld_moment_μB": 0.5, "highest_filled_level": {"over_the_film's_valence_edge_eV": 1.62, "share_on_the_guest": 0.45}, "lowest_empty_level": {"over_the_film's_valence_edge_eV": 2.85, "share_on_the_guest": 0.43}}}}, "+3": {"mean_from_its_crystal_eV": {"r²SCAN": 1.74, "r²SCAN+rVV10": 1.34, "PBEsol": 1.28}, "mean_from_the_free_atom_eV": {"r²SCAN": -0.54, "r²SCAN+rVV10": -1.21, "PBEsol": -1.62, "HSE06": -0.83, "DD-PBE0": -1.03}, "r²SCAN_lowest_sites": {"cell 1": {"from_its_crystal_eV": 1.74, "charge_correction_in_that_eV": 0.63, "film's_bonds_changed": {"broken": {"Al–O": 2, "La–O": 10}, "made": {"La–O": 14}}, "neighbours_Å": "O 2.20, O 2.22, O 2.23, O 2.34, O 2.48", "guest's_Bader_charge_e": 1.87, "cell's_moment_μB": 0, "lowest_empty_level": {"over_the_film's_valence_edge_eV": 3.08, "share_on_the_guest": 0.33}}, "cell 2": {"charge_correction_in_that_eV": 0.71, "film's_bonds_changed": {"broken": {"Al–O": 4, "La–O": 10}, "made": {"Al–O": 6, "La–O": 14}}, "neighbours_Å": "O 2.12, O 2.20, O 2.27, O 2.45, O 2.63", "guest's_Bader_charge_e": 1.86, "cell's_moment_μB": 0, "lowest_empty_level": {"over_the_film's_valence_edge_eV": 3.28, "share_on_the_guest": 0.29}, "atoms_within_3.6_Å_of_the_guest_xyz": "O -1.63 1.32 -0.28; O 0.87 0.59 1.93; O 1.87 1.01 -0.81; O -0.17 -0.39 -2.42; O -2.12 -0.93 1.26; O 0.60 -2.27 1.80; Al 1.68 -0.95 2.26; O 2.75 -1.21 0.89; Al 3.22 0.07 -0.21; Al -3.23 0.03 0.06; La -1.65 1.44 -2.79"}}}, "+5": {"mean_from_its_crystal_eV": {"r²SCAN": 6.27, "r²SCAN+rVV10": 5.81, "PBEsol": 5.5}, "mean_from_the_free_atom_eV": {"r²SCAN": 3.99, "r²SCAN+rVV10": 3.26, "PBEsol": 2.6, "HSE06": 3.3, "DD-PBE0": 3.01}, "r²SCAN_lowest_sites": {"cell 1": {"from_its_crystal_eV": 6.75, "charge_correction_in_that_eV": 2.3, "film's_bonds_changed": {"broken": {"La–O": 6}, "made": {"La–O": 5}}, "neighbours_Å": "O 2.05, O 2.06, O 2.13, O 2.15, O 2.21, O 2.23", "guest's_Bader_charge_e": 2.56, "cell's_moment_μB": 0, "lowest_empty_level": {"over_the_film's_valence_edge_eV": 0.79, "share_on_the_guest": 0.24}}, "cell 2": {"charge_correction_in_that_eV": 2.23, "film's_bonds_changed": {"broken": {"La–O": 18}, "made": {"La–O": 13}}, "neighbours_Å": "O 1.99, O 2.04, O 2.06, O 2.08, O 2.19, O 2.56", "guest's_Bader_charge_e": 2.53, "cell's_moment_μB": 0, "lowest_empty_level": {"over_the_film's_valence_edge_eV": 0.71, "share_on_the_guest": 0.24}}}}}, "charges_with_no_value": {"+4": "In r²SCAN a hole lies in the film, or in a new bond between its anions, in most or all of the cells."}, "doubts": ["Some of these results are doubtful; see the notes after them."], "notes_on_the_results": {"doubts": ["At charge +5 in cell 2, the charge may only just stay at the guest, as it didn't in the search's first look, which can have been at another site."]}, "run_times": ["the guest's starting places, by geometry alone, 2 runs: 5 s each on 4 vCPUs (AMD EPYC 9755).", "relaxations with a learned potential, and not DFT, 28 runs (106 atoms): 3 to 18 s each on one shared H100.", "relaxations at each charge, in r²SCAN at the searches' cutoff, in our DFT code, 2 runs (106 atoms): 185 to 259 s each on one H100.", "relaxations at each charge, in r²SCAN at the searches' cutoff, in our DFT code, 13 runs (106 atoms): 302 to 2,723 s each on 4 vCPUs (AMD EPYC 9755).", "single points in r²SCAN, then r²SCAN+rVV10, then PBEsol, with the search for lower states, in our DFT code, 14 runs (105 to 106 atoms): 85 to 453 s each on 8 vCPUs (AMD EPYC, AMD EPYC 9755, Intel Xeon).", "single points in HSE06, then DD-PBE0, with the search for lower states, in our DFT code, 2 runs (105 atoms): 16 to 19 s each on one H200.", "relaxations of the film with the guest taken out, in r²SCAN at the searches' cutoff, in our DFT code, 5 runs (105 atoms): 324 to 1,594 s each on 4 vCPUs (AMD EPYC 9755).", "single points in r²SCAN, with the search for lower states, in our DFT code, 5 runs (105 atoms): 89 to 411 s each on 8 vCPUs (AMD EPYC 9755).", "single points in HSE06, then DD-PBE0, with the search for lower states, in our DFT code, 12 runs (106 atoms): 15 to 41 s each on one H100.", "the free atom in r²SCAN, in our DFT code (1 atoms): 50 s on 8 vCPUs (AMD EPYC).", "the free atom in r²SCAN+rVV10, in our DFT code (1 atoms): 84 s on 8 vCPUs (AMD EPYC).", "the free atom in PBEsol, in our DFT code (1 atoms): 26 s on 8 vCPUs (AMD EPYC).", "the free atom in HSE06, in our DFT code (1 atoms): 40 s on 8 vCPUs (AMD EPYC).", "the free atom in DD-PBE0, in our DFT code (1 atoms): 31 s on 8 vCPUs (AMD EPYC 9755).", "the guest's own crystal, relaxed in r²SCAN, in our DFT code (2 atoms): 26 s on 8 vCPUs (AMD EPYC).", "the guest's own crystal, relaxed in r²SCAN+rVV10, in our DFT code (2 atoms): 35 s on 8 vCPUs (AMD EPYC).", "the guest's own crystal, relaxed in PBEsol, in our DFT code (2 atoms): 16 s on 8 vCPUs (AMD EPYC)."]}